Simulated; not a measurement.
{"formula": "HfCoAs", "space_group": "F-43m", "property": "band gap under pressure", "method": {"name": "r²SCAN, from cells of slightly less and more volume with the shape and atoms relaxed, at 0 K", "program": "dft", "known_error": "In our tests of r²SCAN on nine mostly stiff crystals without moments, the gap's dE/d ln V was on average 1.0 eV from the measured one and its dE/dP 7 meV per GPa, though a soft crystal's error per GPa can be many times that."}, "notes": ["The slopes leave out spin–orbit coupling, which can change them.", "The remaining notes are on the crystal's structure and ground state.", "The gap in r²SCAN is typically 20 to 30% too narrow, by our tests."], "caution": "Some of these results are doubtful; see the notes after them.", "structure": {"cell": {"a": 5.769}, "sites": [["Hf", "4a", 0, 0, 0], ["Co", "4c", 0.25, 0.25, 0.25], ["As", "4b", 0.5, 0.5, 0.5]], "relaxed_in": "r²SCAN", "starting_structure": "a calculated one from the Alexandria database"}, "values": {"gap_slope_with_pressure_meV_per_GPa": 5.2, "gap_slope_with_log_volume_eV": -0.88, "least_direct_gap_slope_with_log_volume_eV": -4.59, "hydrostatic_bulk_modulus_GPa": 171}, "ground_state": {"method": "r²SCAN", "program": "dft", "energy_above_hull_meV_per_atom": 0, "band_gap_eV": 1.47, "band_gap_with_spin_orbit_eV": 1.47, "magnetic_order": "none"}, "notes_on_the_results": {"notes": ["With 2% less and more volume (steps of 0.02 in ln V), and the shape and atoms relaxed, the pressure changes by +3.56 and −3.26 GPa, which is a bulk modulus of 171 GPa.", "The r²SCAN gap changes by +17 meV when squeezed and by −19 meV when stretched, so dE/d ln V is −0.88 eV and dE/dP is 5.2 meV per GPa.", "The least direct gap changes by +90 meV when squeezed and by −94 meV when stretched, so its dE/d ln V is −4.59 eV and its dE/dP is 26.9 meV per GPa.", "A slope of under 1 eV in the volume is within the method's error, so even its sign is unsure."]}, "run_times": {"this_property": ["r²SCAN relaxation in a fixed cell, 3 runs (3 atoms, 9×9×9 k-mesh, 1 step): 7 to 8 s each on 4 vCPUs (AMD EPYC), summing to 23 s.", "r²SCAN single point with band energies, 3 runs (3 atoms, 6×6×6 k-mesh, bands at 35 k-points): 4 to 5 s each on 4 vCPUs (AMD EPYC), summing to 14 s.", "Together these used 2.5 vCPU-minutes."]}}